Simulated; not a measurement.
{"formula": "Ba3Ag2P4", "space_group": "C2/m", "property": "Bader charges", "method": {"name": "r²SCAN+rVV10, with Bader's analysis of the density", "program": "our DFT code", "known_error": "In our tests on over 100 crystals, our DFT code's and VASP's mean charges of an element differed by 0.01 e in the median, and by about 0.3 e at most, in perchlorates, where our DFT code's match a calculation with all the electrons."}, "notes": ["Sites are numbered by element in the order of the structure's list, and are given only where an element's atoms differ by 0.05 e or more.", "A Bader charge is not an oxidation state: in a salt it's usually smaller, and in an alloy it also counts how the atoms share the space.", "Our own script averages the atoms' charges, and gives any maximum of the density on a bond between two like atoms of a non-metal or metalloid to those atoms.", "Electrons between the atoms, as in an electride, count as an atom's unless the density has a maximum there."], "structure": {"cell": {"a": 11.704, "b": 4.495, "c": 8.564, "beta": 95.09}, "sites": [["Ba", "2a", 0, 0, 0], ["Ba", "4i", 0.3359, 0, 0.3272], ["Ag", "4i", 0.3864, 0, 0.7236], ["P", "4i", 0.0578, 0, 0.399], ["P", "4i", 0.2736, 0, 0.9597]], "relaxed_in": "r²SCAN+rVV10", "starting_structure": "a calculated one from the Alexandria database"}, "values": {"mean_charges_e": {"Ba": 1.27, "Ag": -0.18, "P": -0.86}, "charges_of_unlike_sites_e": {"P1": -0.92, "P2": -0.81}, "mean_basin_volumes_Å3": {"Ba": 26.3, "Ag": 22.8, "P": 25.0}}, "ground_state": {"method": "r²SCAN+rVV10", "program": "our DFT code", "energy_above_hull_meV_per_atom": 85, "magnetic_order": "none"}, "run_times": {"this_property": ["Our DFT code, r²SCAN+rVV10 single point with Bader charges (9 atoms, 432 k-points): 13 s on 16 vCPUs (AMD EPYC)."]}}